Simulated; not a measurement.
{"material": "Mo₀.₂₅W₀.₇₅Te₂ on PtS₂", "family": "stacked monolayers of transition-metal dichalcogenides", "design": {"first": "PtS2", "second": "Mo0.25W0.75Te2"}, "what": "The band offsets of one monolayer on another. The barrier for an electron is the second sheet's conduction edge less the first's, and for a hole the first's valence edge less the second's. Where a sheet's two faces are of different elements, the one named last faces the other sheet. A polar sheet's free structure may be given either way up. No sheet's stability was tested. Structures are Cartesian, in Å.", "method": "Each free sheet is relaxed in r²SCAN+rVV10 within its structure type, after a rough relaxation in PBEsol. Its band edges against the vacuum are HSE06's, with r²SCAN's shift by spin–orbit coupling. A slightly strained common cell, relaxed in r²SCAN+rVV10, adds the dipole that joining makes. It stands for a twisted or incommensurate stack, on which the spacing and binding depend. The sheets' mixing of states and screening of each other are left out, as are excitons, and an alloy is one ordered cell. All is in VASP, without spin polarisation.", "check_against_measurements": {"summary": "Five measured barriers for electrons, all between dichalcogenides of Mo, W or Pt, were missed by 0.07 eV on average, and the difference between two that share a sheet by 0.13 eV, against 0.29 for predicting no change. Three are differences of excitons' energies that neglect their binding, so are probably too small (Baranowski 2017, Catanzaro 2023, Zhao 2024), one is converted from a valence offset (Li 2021, with Goryca 2019's gaps), and the only one from tunnelling spectra was missed by 0.26 eV (Zhang 2025). No polar sheet, no sheet of Zr, Hf or Pd, and no gap or binding energy was checked.", "properties": {"barrier for electrons": {"bar": "missed, with only five measured junctions and four independent changes, where it asks for six of each (their error in a change was 0.13 eV, against 0.29 for predicting none)", "least_change_taken_as_resolved": "0.3 eV"}}, "failed": {"barrier for holes": "an error in a change of 1.12 eV, against a bar of 0.35 and 1.07 for predicting no change, mostly through three doubtful measurements among nine"}}, "warnings": ["The telluride alloy is in its prismatic form. Grown crystals with over about 8% of W are distorted semimetals instead (Rhodes et al., arXiv:1610.02480)."], "first": {"name": "PtS2", "formula": "PtS2", "structure_type": "octahedra, like CdI₂", "edges_against_the_facing_vacuum_eV": {"r2SCAN": {"valence": -6.638, "conduction": -4.574}, "HSE06": {"valence": -7.033, "conduction": -4.344}, "HSE06_with_spin_orbit_shift": {"valence": -6.944, "conduction": -4.323}}, "edges_in_this_cell's_zone": ["0.49 Å⁻¹ from Γ", "0.46 Å⁻¹ from Γ"], "gap_eV": 2.621, "least_direct_gap_eV": 2.742, "vacuum_rise_from_far_to_facing_side_eV": -0.0, "before_relaxing": {"symbols": ["S", "Pt", "S"], "cell": [[3.4463, 0.0, 0.0], [-1.72315, 2.984583, 0.0], [0.0, 0.0, 16.719636]], "positions": [[-0.0, 1.989722, 7.0], [0.0, 0.0, 8.359818], [1.72315, 0.994861, 9.719636]]}, "relaxed": {"symbols": ["S", "Pt", "S"], "cell": [[3.526141, 0.0, 0.0], [-1.76307, 3.053728, 0.0], [0.0, 0.0, 16.491463]], "positions": [[-0.0, 2.035818, 7.0], [-0.0, 0.0, 8.245732], [1.76307, 1.017909, 9.491463]]}}, "second": {"name": "Mo0.25W0.75Te2", "formula": "MoW3Te8", "structure_type": "trigonal prisms, with the metals ordered in a 2×2 cell", "edges_against_the_facing_vacuum_eV": {"r2SCAN": {"valence": -4.885, "conduction": -3.723}, "HSE06": {"valence": -5.062, "conduction": -3.582}, "HSE06_with_spin_orbit_shift": {"valence": -4.825, "conduction": -3.601}}, "edges_in_this_cell's_zone": ["K", "K"], "gap_eV": 1.223, "least_direct_gap_eV": 1.223, "vacuum_rise_from_far_to_facing_side_eV": -0.0, "before_relaxing": {"symbols": ["Te", "Mo", "Te", "Te", "W", "Te", "Te", "W", "Te", "Te", "W", "Te"], "cell": [[7.1788, 0.0, 0.0], [-3.5894, 6.217023, 0.0], [0.0, 0.0, 17.58497]], "positions": [[0.0, 2.072341, 7.0], [0.0, 0.0, 8.792485], [0.0, 2.072341, 10.58497], [-1.7947, 5.180853, 7.0], [-1.7947, 3.108512, 8.792485], [-1.7947, 5.180853, 10.58497], [3.5894, 2.072341, 7.0], [3.5894, 0.0, 8.792485], [3.5894, 2.072341, 10.58497], [1.7947, 5.180853, 7.0], [1.7947, 3.108512, 8.792485], [1.7947, 5.180853, 10.58497]]}, "relaxed": {"symbols": ["Te", "Mo", "Te", "Te", "W", "Te", "Te", "W", "Te", "Te", "W", "Te"], "cell": [[7.085691, 0.0, 0.0], [-3.542846, 6.136389, 0.0], [0.0, 0.0, 17.596653]], "positions": [[-0.0, 2.044153, 7.0], [-0.0, 0.0, 8.798326], [-0.0, 2.044153, 10.596653], [-1.772557, 5.114312, 7.0], [-1.767593, 3.070406, 8.798326], [-1.772557, 5.114312, 10.596653], [3.542846, 2.045463, 7.002985], [-0.0, 6.131966, 8.798326], [3.542846, 2.045463, 10.593668], [1.772557, 5.114312, 7.0], [1.767593, 3.070406, 8.798326], [1.772557, 5.114312, 10.596653]]}}, "alignment": "type II, with electrons in PtS₂ and holes in Mo₀.₂₅W₀.₇₅Te₂, 0.67 eV apart", "barriers_from_first_into_second_eV": {"electron": 0.556, "hole": -1.954}, "stack": {"principal_strains": [[-0.0172, -0.0172], [0.0181, 0.0181]], "spacing_A": 3.603, "rigid_binding_meV_per_A2": 16.0, "rise_of_second_sheet_by_the_dipole_eV": -0.165, "before_relaxing": {"symbols": ["S", "Pt", "S", "S", "Pt", "S", "S", "Pt", "S", "S", "Pt", "S", "S", "Pt", "S", "S", "Pt", "S", "S", "Pt", "S", "S", "Pt", "S", "S", "Pt", "S", "S", "Pt", "S", "S", "Pt", "S", "S", "Pt", "S", "S", "Pt", "S", "Te", "Mo", "Te", "Te", "W", "Te", "Te", "W", "Te", "Te", "W", "Te", "Te", "Mo", "Te", "Te", "W", "Te", "Te", "W", "Te", "Te", "W", "Te", "Te", "Mo", "Te", "Te", "W", "Te", "Te", "W", "Te", "Te", "W", "Te"], "cell": [[12.495174, 0.0, 0.0], [6.247587, 10.82114, 0.0], [0.0, 0.0, 23.580116]], "positions": [[11.053423, 8.601419, 7.0], [9.611672, 9.988744, 8.245732], [9.131089, 8.046489, 9.491463], [14.417508, 7.769024, 7.0], [12.975757, 9.156349, 8.245732], [12.495174, 7.214094, 9.491463], [5.286419, 6.936629, 7.0], [16.339843, 8.323954, 8.245732], [15.859259, 6.381698, 9.491463], [8.650505, 6.104233, 7.0], [7.208754, 7.491558, 8.245732], [6.728171, 5.549303, 9.491463], [12.01459, 5.271838, 7.0], [10.572839, 6.659163, 8.245732], [10.092256, 4.716908, 9.491463], [2.883501, 4.439443, 7.0], [13.936925, 5.826768, 8.245732], [13.456341, 3.884512, 9.491463], [6.247587, 3.607047, 7.0], [4.805836, 4.994372, 8.245732], [4.325253, 3.052117, 9.491463], [9.611672, 2.774652, 7.0], [8.169921, 4.161977, 8.245732], [7.689338, 2.219722, 9.491463], [12.975757, 1.942257, 7.0], [11.534007, 3.329581, 8.245732], [11.053423, 1.387326, 9.491463], [3.844669, 1.109861, 7.0], [2.402918, 2.497186, 8.245732], [1.922335, 0.554931, 9.491463], [7.208754, 0.277466, 7.0], [5.767003, 1.664791, 8.245732], [11.534007, 10.543675, 9.491463], [16.820426, 10.26621, 7.0], [9.131089, 0.832395, 8.245732], [14.898092, 9.71128, 9.491463], [7.689337, 9.433815, 7.0], [0.0, 0.0, 8.245732], [5.767003, 8.878885, 9.491463], [11.764576, 5.581725, 16.580116], [12.805174, 7.384093, 14.78179], [11.764576, 5.581725, 12.983463], [11.764576, 1.972369, 16.580116], [12.800671, 3.777046, 14.78179], [11.764576, 1.972369, 12.983463], [8.640115, 7.384093, 16.577131], [9.683632, 1.977423, 14.78179], [8.640115, 7.384093, 12.986448], [8.638782, 3.777047, 16.580116], [9.683631, 5.57667, 14.78179], [8.638782, 3.777047, 12.983463], [5.516989, 1.974678, 16.580116], [6.557587, 3.777047, 14.78179], [5.516989, 1.974678, 12.983463], [11.764576, 9.186462, 16.580116], [6.553084, 0.17, 14.78179], [11.764576, 9.186462, 12.983463], [2.392528, 3.777047, 16.577131], [9.683631, 9.191517, 14.78179], [2.392528, 3.777047, 12.986448], [2.391195, 0.170001, 16.580116], [3.436044, 1.969624, 14.78179], [2.391195, 0.170001, 12.983463], [5.516989, 9.188772, 16.580116], [0.31, 0.17, 14.78179], [5.516989, 9.188772, 12.983463], [5.516989, 5.579416, 16.580116], [6.553084, 7.384093, 14.78179], [5.516989, 5.579416, 12.983463], [8.640115, 0.17, 16.577131], [3.436044, 5.58447, 14.78179], [8.640115, 0.17, 12.986448], [14.886369, 7.384094, 16.580116], [15.931218, 9.183717, 14.78179], [14.886369, 7.384094, 12.983463]]}, "relaxed": {"symbols": ["S", "Pt", "S", "S", "Pt", "S", "S", "Pt", "S", "S", "Pt", "S", "S", "Pt", "S", "S", "Pt", "S", "S", "Pt", "S", "S", "Pt", "S", "S", "Pt", "S", "S", "Pt", "S", "S", "Pt", "S", "S", "Pt", "S", "S", "Pt", "S", "Te", "Mo", "Te", "Te", "W", "Te", "Te", "W", "Te", "Te", "W", "Te", "Te", "Mo", "Te", "Te", "W", "Te", "Te", "W", "Te", "Te", "W", "Te", "Te", "Mo", "Te", "Te", "W", "Te", "Te", "W", "Te", "Te", "W", "Te"], "cell": [[12.495174, 0.0, 0.0], [6.247587, 10.82114, 0.0], [0.0, 0.0, 23.715067]], "positions": [[11.053451, 8.60298, 7.001634], [9.612023, 9.989606, 8.280024], [9.135059, 8.051697, 9.557079], [14.417712, 7.768107, 7.00192], [12.975133, 9.155322, 8.283319], [12.49671, 7.215696, 9.566911], [5.286726, 6.936644, 7.000361], [16.339545, 8.322918, 8.280997], [15.861406, 6.377341, 9.563391], [8.652156, 6.102776, 7.001431], [7.209666, 7.491473, 8.279573], [6.733416, 5.548363, 9.56141], [12.013696, 5.270921, 7.002146], [10.57437, 6.658898, 8.283139], [10.091584, 4.718286, 9.564816], [2.884265, 4.440797, 7.001895], [13.936467, 5.827447, 8.28439], [13.452114, 3.884524, 9.563761], [6.248569, 3.607126, 7.002345], [4.806016, 4.99422, 8.282672], [4.324142, 3.053422, 9.56442], [9.612096, 2.773586, 7.000059], [8.170297, 4.16179, 8.282558], [7.688632, 2.218161, 9.565343], [12.974941, 1.942752, 7.002256], [11.533721, 3.329749, 8.282575], [11.047463, 1.384401, 9.558674], [3.844622, 1.110983, 7.0], [2.402137, 2.49838, 8.281602], [1.919395, 0.558429, 9.554911], [7.207187, 0.277569, 7.000999], [5.766949, 1.665451, 8.282469], [11.535147, 10.548008, 9.562768], [16.819379, 10.265025, 7.002019], [9.130768, 0.831575, 8.28145], [14.898308, 9.707498, 9.562038], [7.689909, 9.434556, 7.001949], [-0.000432, 0.000276, 8.282093], [5.769316, 8.875031, 9.552712], [11.763498, 5.580785, 16.71421], [12.804847, 7.383689, 14.939789], [11.765024, 5.579863, 13.159228], [11.763911, 1.973405, 16.714708], [12.800551, 3.777839, 14.939824], [11.768808, 1.977811, 13.165492], [8.64006, 7.383983, 16.710727], [9.684482, 1.979372, 14.938306], [8.63702, 7.379344, 13.170567], [8.639932, 3.77705, 16.714012], [9.684639, 5.574456, 14.938346], [8.639824, 3.777773, 13.159432], [5.516499, 1.973585, 16.714196], [6.557378, 3.776734, 14.937942], [5.517629, 1.971715, 13.159265], [11.763795, 9.187867, 16.714232], [6.551405, 0.169817, 14.937275], [11.764548, 9.183134, 13.161003], [2.392618, 3.777098, 16.710303], [9.684977, 9.1908, 14.940254], [2.394848, 3.777611, 13.164512], [2.392162, 0.170228, 16.714962], [3.438301, 1.968987, 14.939], [2.396667, 0.166401, 13.169461], [5.516311, 9.187774, 16.715067], [0.310585, 0.17096, 14.941509], [5.51347, 9.190754, 13.171402], [5.516086, 5.580642, 16.714496], [6.550849, 7.38287, 14.940487], [5.510984, 5.580878, 13.162581], [8.639617, 0.170396, 16.710371], [3.435885, 5.586003, 14.938595], [8.640375, 0.173741, 13.165985], [14.88771, 7.384092, 16.714426], [15.930128, 9.183145, 14.940415], [14.88437, 7.38639, 13.160654]]}}, "run_times": ["r²SCAN+rVV10 relaxation of a free sheet in VASP, on 9×9 k-points (3 atoms): 196 s on 16 vCPUs (Intel Xeon).", "r²SCAN and HSE06 bands of a free sheet in VASP, on 18×18 k-points (3 atoms): 285 s on 16 vCPUs (AMD EPYC).", "r²SCAN bands of a free sheet with spin–orbit coupling in VASP, on 36×36 k-points (3 atoms): 313 s on 16 vCPUs (AMD EPYC).", "r²SCAN+rVV10 relaxation of a free sheet in VASP, on 5×5 k-points (12 atoms): 1,601 s on 16 vCPUs (AMD EPYC).", "r²SCAN and HSE06 bands of a free sheet in VASP, on 6×6 k-points (12 atoms): 385 s on 60 vCPUs (Intel Xeon).", "r²SCAN bands of a free sheet with spin–orbit coupling in VASP, on 6×6 k-points (12 atoms): 180 s on 60 vCPUs (Intel Xeon).", "r²SCAN+rVV10 search for the stack's spacing in VASP, on 2×2 k-points (75 atoms): 1,070 s on 60 vCPUs (Intel Xeon).", "r²SCAN+rVV10 relaxation of the stack in VASP, on 2×2 k-points (75 atoms): 1,870 s on 60 vCPUs (AMD EPYC).", "r²SCAN+rVV10 energy and dipole of the stack in VASP, on 2×2 k-points (75 atoms): 493 s on 60 vCPUs (Intel Xeon).", "r²SCAN+rVV10 energy and dipole of the stack's lower sheet in VASP, on 2×2 k-points (39 atoms): 3,168 s on 60 vCPUs (AMD EPYC).", "r²SCAN+rVV10 energy and dipole of the stack's upper sheet in VASP, on 2×2 k-points (36 atoms): 474 s on 60 vCPUs (Intel Xeon)."]}